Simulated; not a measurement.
{"formula": "KPt6AgB2", "space_group": "P6/mmm", "property": "Bader charges", "method": {"name": "r²SCAN, with Bader's analysis of the density", "program": "our DFT code", "known_error": "In our tests on over 100 crystals, our DFT code's and VASP's mean charges of an element differed by 0.01 e in the median, and by about 0.3 e at most, in perchlorates, where our DFT code's match a calculation with all the electrons."}, "notes": ["A Bader charge is not an oxidation state: in a salt it's usually smaller, and in an alloy it also counts how the atoms share the space.", "Our own script averages the atoms' charges, and gives any maximum of the density on a bond between two like atoms of a non-metal or metalloid to those atoms.", "Electrons between the atoms, as in an electride, count as an atom's unless the density has a maximum there.", "The values leave out spin–orbit coupling."], "structure": {"cell": {"a": 5.595, "c": 5.578}, "sites": [["K", "1a", 0, 0, 0], ["Pt", "6i", 0.5, 0, 0.2593], ["Ag", "1b", 0, 0, 0.5], ["B", "2c", "1/3", "2/3", 0]], "relaxed_in": "r²SCAN", "starting_structure": "a calculated one, made by putting other elements into a structure from the Materials Project or the Crystallography Open Database and relaxing it with the learned potential PET-OMat"}, "values": {"mean_charges_e": {"K": 0.7, "Pt": -0.32, "Ag": 0.34, "B": 0.45}, "mean_basin_volumes_Å3": {"K": 13.6, "Pt": 18.2, "Ag": 16.5, "B": 6.0}}, "ground_state": {"method": "r²SCAN", "program": "our DFT code", "energy_above_hull_meV_per_atom": 16, "magnetic_order": "none"}, "run_times": {"this_property": ["Our DFT code, r²SCAN single point with Bader charges (10 atoms, 9×9×9 k-mesh): 15 s on 4 vCPUs (AMD EPYC)."]}}